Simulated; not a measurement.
{"formula": "Ni2MnO2(BO3)", "space_group": "Pbam", "property": "orbital make-up of the electronic states", "method": {"name": "r²SCAN+U (U = 2.4 eV on Ni and 1.7 eV on Mn), with Löwdin's projections of the states", "program": "our DFT code", "known_error": "In our tests on eleven compounds of Cr to Ni, VASP's U, which acts on other orbitals than our DFT code's, gave the d states 1 to 9 points more of the valence edge, in one made the lowest empty state another band's, and moved the d states' centre up by up to 0.4 eV and the anion's p down by up to 0.6 in the five where those were compared, while another choice of orbitals often changes a share by 10 to 60% of itself."}, "notes": ["Our DFT code projects the states on free atoms' orbitals, made orthogonal by Löwdin's method, and our own script averages over energy, so counts and shares are approximate.", "A shell's centre is the mean energy of the middle 80% of its filled states, over all its element's atoms, and its marks are the means around their 10% and 90% points. Its count includes its share of the bonds, so a formally empty shell has one too.", "What a shell has below the lowest energy that is counted, as in the 2s bands of N, O and F, is left out, so its count can be short.", "Energies are from the valence-band top, and states are counted down to −12 eV. A shell may have gaps between its marks, so its centre is a mean and needn't be a level. Weight in a distant band can pull a mark far out, and the centre too.", "The U lowers the filled states of the shell that it acts on and raises the empty ones, so these figures depend on its size.", "The shares of the highest filled and the lowest empty state are means over any states that are degenerate with them. Those within 0.3 eV can differ, since a flatter band nearby can outweigh that state.", "The rest of the states lies in shells that aren't named, such as most elements' outer s, or in no orbital, as between the atoms. Most metals' empty p shells aren't projected on, so their neighbours' counts and shares take in part of that weight.", "The remaining notes are on the crystal's structure and ground state.", "In our tests on oxides, the gap in r²SCAN with a U missed measured ones by 0.5 eV on average, and was about as often too wide as too narrow.", "r²SCAN+U can choose the wrong magnetic order, or give one to a crystal that really has none."], "caution": "The crystal's structure or ground state is in some doubt; see the notes after the results.", "structure": {"cell": {"a": 9.125, "b": 12.58, "c": 2.946}, "sites": [["Ni", "2a", 0, 0, 0], ["Ni", "2d", 0, 0.5, 0.5], ["Ni", "4g", 0.004, 0.2805, 0], ["Mn", "4h", 0.2412, 0.1153, 0.5], ["B", "4h", 0.2208, 0.8612, 0.5], ["O", "4g", 0.1109, 0.1429, 0], ["O", "4g", 0.1179, 0.58, 0], ["O", "4h", 0.1269, 0.3605, 0.5], ["O", "4h", 0.1446, 0.7667, 0.5], ["O", "4h", 0.1463, 0.956, 0.5]], "relaxed_in": "r²SCAN+U (U = 2.4 eV on Ni and 1.7 eV on Mn)", "starting_structure": "a guess, made by putting other elements into another crystal's structure, and relaxing or resizing it with learned potentials"}, "values": {"filled_shells": {"Ni 3d": {"electrons_per_atom": 8.2, "centre_eV": -3.33, "lower_mark_eV": -6.1, "upper_mark_eV": -1.7}, "Mn 3d": {"electrons_per_atom": 4.9, "centre_eV": -3.82, "lower_mark_eV": -6.4, "upper_mark_eV": -1.1}, "B 2p": {"electrons_per_atom": 1.0, "centre_eV": -5.85, "lower_mark_eV": -7.3, "upper_mark_eV": -2.9}, "O 2p": {"electrons_per_atom": 5.1, "centre_eV": -4.2, "lower_mark_eV": -7.2, "upper_mark_eV": -1.5}}, "shares_within_0.3_eV_of_the_valence_band_top_percent": {"O 2p": 53, "Mn 3d": 39, "Ni 3d": 4, "B 2p": 1, "the rest": 4}, "shares_within_0.3_eV_of_the_conduction_band_bottom_percent": {"Mn 3d": 53, "O 2p": 37, "Ni 3d": 2, "the rest": 7}, "shares_of_the_highest_filled_state_percent": {"O 2p": 54, "Mn 3d": 37, "Ni 3d": 4, "B 2p": 1, "the rest": 4}, "shares_of_the_lowest_empty_state_percent": {"Mn 3d": 54, "O 2p": 33, "Ni 3d": 3, "the rest": 10}}, "ground_state": {"method": "r²SCAN+U", "program": "our DFT code", "energy_above_hull_meV_per_atom": 0, "magnetic_order": "antiferromagnetic"}, "notes_on_the_results": {"notes": ["The remaining notes are on the crystal's structure and ground state.", "In rougher runs, whose k-points may differ, another magnetic order lies only 1.7 meV per Ni or Mn atom above the one that is given, and has a gap in r²SCAN+U that is about 0.4 eV narrower.", "In its magnetic order, a distortion shifts atoms by up to 0.01 Å, which is averaged out in the structure that is given.", "The electrons with a U may settle in several states, and this is the lowest that a search found in this cell."]}, "run_times": {"this_property": ["Our DFT code, r²SCAN+U single point with density of states (72 atoms, 45 k-points, 300-point k-mesh for the density of states, spin-polarised): 35 min on 16 vCPUs (Intel Xeon)."]}}